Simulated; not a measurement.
{"property": "migration barrier, by several methods", "host": "Sc2O3", "host_structure": "bixbyite", "defect": "interstitial C", "charge": 4, "unpaired_electrons": 0, "definition": "The highest point of the lowest path that was found on which the guest can travel without end in at least one direction, counted from the defect's lowest form (a form is a relaxed local minimum), at a fixed charge and spin. As for diffusion in equilibrium, the path needn't pass through that form, though a guest that starts there has to get out of it first. The guest may take a host atom's site while that atom stays beside it (within 3.3 Å for the lowest form, unless the path has a lower one, and about 4.7 Å on the way, or 0.3 Å more in the larger cell). It leaves out the energy to form the defect, and any trapping at others. That path is r²SCAN's, for travel in all three dimensions. A rough first look in r²SCAN tried the charges +4, +2, 0 and −2. This one was taken as the lowest of those over part of the gap. It needn't be the stable one at a given Fermi level.", "in_every_method": "The structures are r²SCAN's, in fixed supercells on the host's r²SCAN lattice, and the other methods' values are at those. A method shares the doubts of those that it builds on. There is no zero-point, thermal or spin–orbit term, and the two functionals have no added dispersion term. The values are for supercells with no spin polarisation, and a state with opposite moments on two parts of the defect can be lower. A charged cell has a uniform background, and no correction, which would nearly cancel in a barrier.", "check_against_measurements": "The only measured barriers of interstitials in oxides were of H, Li and He in TiO₂, SnO₂ and In₂O₃. The methods agreed far better with each other than with those. The search can miss a lower form or path, which no later method would mend, and a measured barrier can include trapping or be along a harder direction.", "methods": [{"method": "r²SCAN", "program": "dft", "how": "Plane-wave PAW DFT, on the host's r²SCAN lattice, with the supercell fixed and all atoms free. Forms were relaxed from many starts and joined by climbing-image elastic bands, in r²SCAN at 420 eV, in 80 sites with one mean-value k-point. The search then went on from its low forms and hops in 320 sites with the Γ point. In all it took 127 relaxations and 110 bands in r²SCAN. r²SCAN's barrier is from single points on the deciding structures, at 520 eV with one mean-value k-point. Those runs were made earlier, and aren't among the times below.", "known_error": "It missed 5 measured barriers in oxides by 0.42 eV on average (at worst 1.16 too low).", "barrier_eV": 1.92}, {"method": "HSE06", "program": "dft", "how": "r²SCAN's value, plus the change from r²SCAN to HSE06 in self-consistent single points, in 80 sites at 520 eV with one mean-value k-point.", "known_error": "It missed 5 measured barriers in oxides by 0.44 eV on average (at worst 1.17 too low).", "barrier_eV": 1.94}, {"method": "RPA+ on r²SCAN's orbitals", "program": "dft", "how": "r²SCAN's value, plus the change from r²SCAN to exact exchange with random-phase correlation and a local short-range correction, evaluated once on r²SCAN's orbitals. That is for the whole cell of 80 sites at 500 eV, without the cores' correlation, at the one k-point (½, ½, 0).", "known_error": "It missed 5 measured barriers in oxides by 0.47 eV on average (at worst 1.16 too low). Another k-point moved its change by up to 0.24 eV in a test with a small gap, and by 0.03 or less in four others.", "barrier_eV": 1.93, "each_run_with_its_scf": ["15.9 minutes on 32 vCPUs, with 20 GiB", "15.8 minutes on 32 vCPUs, with 20 GiB"]}, {"method": "RPA+ on HSE06's orbitals", "program": "dft", "how": "HSE06's value, plus the change from HSE06 to exact exchange with random-phase correlation and a local short-range correction, evaluated once on HSE06's orbitals. That is for the whole cell of 80 sites at 500 eV, without the cores' correlation, at the one k-point (½, ½, 0).", "known_error": "It missed 5 measured barriers in oxides by 0.47 eV on average (at worst 1.16 too low). Other k-points moved its change by up to 0.05 eV in five hops in Si and Ge.", "barrier_eV": 1.94, "each_run_with_its_scf": ["17.3 minutes on 32 vCPUs, with 22 GiB", "17.3 minutes on 32 vCPUs, with 22 GiB"]}, {"method": "CCSD(T) embedded in RPA+", "program": "dft", "how": "The value in RPA+ on HSE06's orbitals, plus the change when coupled cluster with singles, doubles and perturbative triples replaces it for 56 electrons on and around 1 C, 4 O and 3 Sc, in the same cell and at the same k-point. It keeps about 8 to 11 virtual natural orbitals for each occupied one, with an MP2 correction for more. The rest of the crystal stays in RPA+.", "known_error": "It missed 5 measured barriers in oxides by 0.46 eV on average (at worst 1.13 too low). A larger region or more virtual orbitals moved it by up to 0.03 eV in five simple closed-shell hops.", "barrier_eV": 1.98, "each_run_with_its_scf_and_rpa": ["42.2 minutes on 32 vCPUs, with 30 GiB", "42.6 minutes on 32 vCPUs, with 31 GiB"]}], "warnings_in_those_runs": {"correlation_precision": "With these settings, the correlated method runs partly below double precision."}, "structures": {"about": "r²SCAN's places in the smaller cell, in Å, of the atoms near the change, at the minimum and then at the saddle, where like atoms are paired by nearness. The saddle needn't lie beside the minimum, so the arrows needn't show a single hop, and an atom's periodic image may be nearer to the guest than the place that is shown. A star marks CCSD(T)'s region.", "unit_cell_ang": [[9.835, 0.0, 0.0], [0.0, 9.835, 0.0], [0.0, 0.0, 9.835]], "supercell_ang": [[0.0, 9.835, 0.0], [9.835, 0.0, 0.0], [0.0, 0.0, -9.835]], "atoms": ["C* 0.00 0.00 0.00 → 0.07 -0.74 0.35", "O* 0.51 1.10 0.44 → 0.75 0.17 0.99", "O* -0.93 -0.58 0.64 → -1.23 -0.79 0.70", "O* 0.51 -0.54 -1.05 → 0.39 -0.77 -0.97", "O* 0.63 -3.07 0.87 → 0.48 -2.44 0.81", "Sc* 2.45 0.38 -0.38 → 2.36 0.28 -0.34", "Sc* -0.79 0.78 2.40 → -0.80 0.69 2.40", "Sc* -0.85 -2.44 -0.52 → -1.08 -2.52 -0.71", "Sc -0.83 2.94 -0.37 → -0.86 2.99 -0.38", "Sc 1.82 2.88 1.83 → 1.83 2.92 1.86", "O 0.16 -0.82 3.20 → 0.14 -0.82 3.37", "O 2.89 -1.17 0.92 → 3.04 -1.22 0.94", "O -2.08 1.78 0.99 → -1.94 1.82 0.99", "O 3.25 1.54 1.06 → 3.19 1.53 1.06", "O 0.65 1.87 3.23 → 0.62 1.88 3.20", "Sc 1.74 -2.12 2.43 → 1.75 -2.00 2.45", "O -1.66 1.55 -1.73 → -1.64 1.59 -1.73", "O -2.07 -1.16 -1.65 → -2.18 -1.13 -1.72", "Sc -2.90 0.41 -0.43 → -2.82 0.41 -0.41", "O 0.24 4.01 1.06 → 0.28 4.16 1.02", "Sc -0.84 0.07 -2.96 → -0.82 0.07 -2.90", "O 2.86 1.90 -1.65 → 2.80 1.84 -1.62"]}, "run_times": ["r²SCAN single point, in the DFT code, 2 runs (81 atoms): 10 to 11 s each on 16 vCPUs (AMD EPYC).", "HSE06 single point, in the DFT code, 2 runs (81 atoms): 41 s each on 16 vCPUs (AMD EPYC).", "RPA+ single point on r²SCAN's orbitals, in the DFT code, 2 runs (81 atoms): 949 to 957 s each on 32 vCPUs (AMD EPYC).", "RPA+ single point on HSE06's orbitals, in the DFT code, 2 runs (81 atoms): 1,040 s each on 32 vCPUs (AMD EPYC).", "CCSD(T) within RPA+ single point on HSE06's orbitals, in the DFT code, 2 runs (81 atoms): 2,532 to 2,558 s each on 32 vCPUs (AMD EPYC)."]}